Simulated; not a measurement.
{"formula": "Cs3Tb2DyS6", "space_group": "C2/m", "property": "point defect", "of": {"defect": "Dy on Tb's site"}, "method": {"name": "DD-RSH-CAM supercell at one k-point, with the atoms held where r²SCAN+rVV10 left them after a search in PBEsol, and corrected for its size, with the 4f electrons of Dy held in the core, as many as Dy³⁺ has", "program": "VASP 6.6.1, with our DFT code for the band gap and the permittivities, and pydefect 0.10.1 for the correction", "known_error": "This sort of defect wasn't checked systematically, but donors' levels deeper than 0.1 eV were 0.4 eV from measured ones on average, and anion vacancies' 0.2 eV; any level at which the 4f shell of Dy gains or loses an electron is missing, and so is any charge that needs one."}, "notes": ["Charges from +2 to −2 were calculated, in a supercell of 48 atoms whose images lie 11.7 Å apart. There, at one mean-value k-point, away from Γ, VASP relaxed 15 defect structures with PBEsol, and then, with r²SCAN+rVV10, the best at each charge that the defect held. A relaxation stops, often at its first step in the second functional, once it is predicted to gain under 4 meV more in the first or 8 meV in the second, and that gain is counted. One that runs out of steps may have up to 50 meV left. The size correction (after Kumagai and Oba) uses a static permittivity of 8.8 to 13.4 by axis.", "An electron that might trap itself beside it wasn't sought. This Dy has no valence electron left to give once the defect's charge is 0, so at +2 the further holes are on the host's atoms. Only the nearest neighbours are listed, so longer bonds may be left out.", "The remaining notes are on the crystal's structure and ground state.", "Tb and Dy are calculated as trivalent, with their 4f electrons held in the core, so those moments and levels are left out. Their PAW files are pslibrary's, regenerated with an added f projector that was set by agreement with VASP.", "The gap in r²SCAN+rVV10 is usually too narrow, but the 4f levels that are left out, above all Pr's and Tb's, can really lie inside a wide gap, and make the real one narrower still."], "values": {"host_band_gap_eV": 3.68, "stable_charges": [2, 0], "transition_levels": [{"charges": "+2/0", "above_valence_band_eV": 0.52, "below_conduction_band_eV": 3.17}]}, "structure": {"cell": {"a": 7.043, "b": 12.2, "c": 8.36, "beta": 106.31}, "sites": [["Cs", "2a", 0, 0, 0], ["Cs", "4g", 0, 0.3331, 0], ["Tb", "4h", 0, 0.1666, 0.5], ["Dy", "2d", 0, 0.5, 0.5], ["S", "4i", 0.2291, 0, 0.6835], ["S", "8j", 0.2271, 0.334, 0.6833]], "relaxed_in": "r²SCAN+rVV10", "starting_structure": "a calculated one from the Alexandria database"}, "ground_state": {"method": "r²SCAN+rVV10", "program": "our DFT code", "energy_above_hull_meV_per_atom": 3, "magnetic_order_without_4f_moments": "none"}, "notes_on_the_results": {"notes": ["VASP then ran DD-RSH-CAM on three of the defect's structures and on the perfect cell, with the atoms held. Those are the states that were stable in r²SCAN or might become so, and the hybrid hasn't tested any other charge. The valence-band top is the perfect cell's highest level, moved by r²SCAN's step from its k-point to the true top, and the gap of 3.7 eV is DD-RSH-CAM's by our DFT code. The 4f electrons of Tb and Dy are held in the core, so any band edge, level or trapping that they would bring is left out. DD-RSH-CAM's share of exact exchange falls from 100% at short range to 21% at long range, which is the inverse of the crystal's electronic permittivity, and is half way between at 0.4 Å.", "As the Fermi level rises through the gap, the defect's charge goes from +2 to 0. (+2/0) lies 0.52 eV above the valence-band top and 3.17 eV below the conduction-band bottom. It takes more than one electron at once (negative U), and there the charge +1 lies 0.38 eV higher. No negative state was found to be stable in the gap.", "Counting from the valence-band top, the study from r²SCAN+rVV10's energies, in HSE06's gap of 3.0 eV, has (+1/0) at 0.04 eV. That puts (+1/0) 2.95 eV below HSE06's conduction-band bottom. That study's energy at a charge of +1 isn't plain r²SCAN's, whose self-interaction tends to spread a carrier. The trapped hole's energy is taken from its orbital, as calculated in the same structure without that carrier.", "At a charge of 0, it has 6 S at 2.76 Å, where Tb had 6 S at 2.77 Å. At a charge of +2, it has 6 S at 2.59 to 2.77 Å, where Tb had 6 S at 2.77 Å, and lies 0.5 Å off the site, and 2 S atoms have moved 0.8 Å off their sites, and two S have formed a bond of 2.15 Å."]}, "run_times": {"this_property": ["Our DFT code, r²SCAN DFPT permittivity and Born charges with their ground state (12 atoms, 48 k-points, 4×4×4 k-mesh for the field's response in a reduced basis, 288-point k-mesh for the sum of the electric susceptibility): 69 s on 16 vCPUs (AMD EPYC).", "Our DFT code, RPA@r²SCAN dielectric matrix at one q-point with its ground state (12 atoms, 3 k-points, 1,438 empty bands, 150 eV screening cutoff): 53 s on 16 vCPUs (Intel Xeon).", "Our DFT code, DD-RSH-CAM single point (12 atoms, 30 k-points): 76 s on 16 vCPUs (Intel Xeon).", "Our DFT code, DD-RSH-CAM's screened stand-in single point with band energies (12 atoms, 30 k-points, bands at 3 k-points): 4.0 min on 16 vCPUs (Intel Xeon).", "Our DFT code, r²SCAN single point, 2 runs (12 atoms): 14 s (30 k-points) and 31 s (108 k-points) on 4 vCPUs (Intel Xeon).", "Our DFT code, r²SCAN single point with band energies, 2 runs (12 atoms, 30 k-points): 10 s (bands at 51 k-points) and 17 s (bands at 77 k-points) on 16 vCPUs (Intel Xeon).", "Our DFT code, r²SCAN single point with band energies, 2 runs (12 atoms): 23 s (4×4×4 k-mesh, bands at 4 k-points) and 28 s (30 k-points, bands at 36 k-points) on 4 vCPUs (Intel Xeon).", "Our DFT code, HSE06 single point with band energies (12 atoms, 30 k-points, bands at 3 k-points): 3.1 min on 16 vCPUs (Intel Xeon).", "Our DFT code, r²SCAN DFPT Γ-point phonons, permittivity and Born charges with their ground state (12 atoms, 48 k-points, 4×4×4 k-mesh for the field's response in a reduced basis, 288-point k-mesh for the sum of the electric susceptibility): 9.8 min on 16 vCPUs (Intel Xeon).", "pydefect, finite-size charge corrections, 19 runs: 1 to 3 s each on 4 vCPUs (AMD EPYC), summing to 26 s.", "Its runs, timed or not, include those on the perfect crystal, and the semilocal search for the defect's structures."]}}